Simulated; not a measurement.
{"formula": "TaGa2", "space_group": "Cmcm", "property": "Bader charges", "method": {"name": "r²SCAN, with Bader's analysis of the density", "program": "our DFT code", "known_error": "In our tests on over 100 crystals, our DFT code's and VASP's mean charges of an element differed by 0.01 e in the median, and by about 0.3 e at most, in perchlorates, where our DFT code's match a calculation with all the electrons."}, "notes": ["Sites are numbered by element in the order of the structure's list, and are given only where an element's atoms differ by 0.05 e or more.", "A Bader charge is not an oxidation state: in a salt it's usually smaller, and in an alloy it also counts how the atoms share the space.", "Our own script averages the atoms' charges, and gives any maximum of the density on a bond between two like atoms of a non-metal or metalloid to those atoms.", "Electrons between the atoms, as in an electride, count as an atom's unless the density has a maximum there.", "The values leave out spin–orbit coupling."], "values": {"mean_charges_e": {"Ta": 0.77, "Ga": -0.38}, "charges_of_unlike_sites_e": {"Ga1": -0.55, "Ga2": -0.22}, "mean_basin_volumes_Å3": {"Ta": 16.1, "Ga": 16.0}}, "structure": {"cell": {"a": 3.802, "b": 13.592, "c": 3.718}, "sites": [["Ta", "4c", 0, 0.0908, 0.25], ["Ga", "4c", 0, 0.4315, 0.25], ["Ga", "4c", 0, 0.7522, 0.25]], "relaxed_in": "r²SCAN", "starting_structure": "a calculated one from the Alexandria database"}, "ground_state": {"method": "r²SCAN", "program": "our DFT code", "energy_above_hull_meV_per_atom": 23, "magnetic_order": "none"}, "run_times": {"this_property": ["Our DFT code, r²SCAN single point with Bader charges (6 atoms, 896 k-points): 30 s on 4 vCPUs (AMD EPYC)."]}}